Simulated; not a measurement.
{"formula": "GdNpSe4", "space_group": "Imm2", "property": "magnetic ground state among collinear orders", "method": {"name": "r²SCAN+rVV10", "program": "dft", "known_error": "On compounds of Ce, Yb and the actinides in our tests, it told rightly whether a magnet has a net moment or is an antiferromagnet in 29 of 41, and gave moments to 30 of 43 that have no magnetic order."}, "notes": ["The moments are spins alone, and a site's is that within a sphere whose radius is about 0.4 of its atom's shortest bond.", "The values with spin–orbit coupling rest on a further run, with no atom moved and the spins started along c. All the others leave it out. A small change in an actinide's spin doesn't show that the coupling matters little.", "A partly filled 5f shell has several states in r²SCAN, and a calculation can end in one that is up to 0.1 eV per atom above the lowest, with another gap and another ranking of the magnetic orders.", "The moments on neptunium are the spins alone, without the orbital moment, which opposes the spin and is usually as large or larger. The real moments on neptunium, and their order, may be quite different, or they may vanish.", "The fillings of the 5f orbitals in these states weren't compared, so some of the difference between them may not be a coupling of the spins.", "r²SCAN puts the filled 5f levels of neptunium too high and the empty ones too low, which can close a gap.", "r²SCAN+rVV10 can give a metal moments that are too large, or that the real one lacks, and can choose the wrong order."], "caution": "Some of these results are doubtful; see the notes after them.", "structure": {"cell": {"a": 4.055, "b": 5.525, "c": 13.352}, "sites": [["Gd", "2a", 0, 0, 0], ["Np", "2a", 0, 0, 0.2846], ["Se", "2b", 0, 0.5, 0.3503], ["Se", "2b", 0, 0.5, 0.9349], ["Se", "4d", 0, 0.2525, 0.645]], "relaxed_in": "r²SCAN+rVV10", "starting_structure": "a calculated one, made by putting other elements into a structure from the Materials Project or the Crystallography Open Database and relaxing it with the learned potential PET-OMat"}, "values": {"magnetic_order": "antiferromagnetic", "net_moment_μB_per_formula_unit": 0.0, "site_moments_μB": {"Gd": [6.99, -6.99], "Np": [3.35, -3.35]}, "with_spin_orbit": {"sizes_of_spin_moments_μB": {"Gd": 6.96, "Np": 3.08}}, "without_it_on_the_same_k_points": {"sizes_of_spin_moments_μB": {"Gd": 6.99, "Np": 3.35}}}, "ground_state": {"method": "r²SCAN+rVV10", "program": "dft", "energy_above_hull_meV_per_atom": 33}, "notes_on_the_results": {"notes": ["By their coarse meshes of k-points, the list's energies can be several meV off.", "Np spins are opposed in all of the Np–Np pairs at 4.06 Å and in all at 5.53 Å. Gd spins are opposed in all of the Gd–Gd pairs at 4.06 Å and in all at 5.53 Å. The pairs of Np spins that Se bridges at over 140° are Np–Se–Np at 5.53 Å (145°), all opposed.", "This is the lowest state found from ten collinear starts. The list's distances and energies, per Gd or Np atom, are from rougher runs with fewer k-points, on the structure relaxed from parallel spins. With the two compared states relaxed and with the full k-points, this state lies 63 meV per Gd or Np atom below parallel spins. The list leaves out further states, from −22 up.", "In its magnetic order, a distortion strains the crystal by up to 0.4% and shifts atoms by up to 0.02 Å, which is averaged out in the structure that is given. Before that averaging, Np has 8 Se at 2.85 to 3.10 Å; Gd has 8 Se at 2.85 to 3.14 Å."]}}